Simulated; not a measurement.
{"formula": "MgInVO4", "space_group": "P4_122", "property": "relaxed structure and formation energy", "method": {"name": "r²SCAN+U (U = 1 eV on V)", "program": "dft", "known_error": "On oxides and halides with a U in our tests, it missed measured formation enthalpies by 0.03 eV per atom and volumes by 1% on average. Its competing phases and elements may have used any of our builds. Put on one zero, their energies agreed within 0.13 meV per atom in nine of ten, but about one magnetic run in fifty ended in another state."}, "notes": ["A learned potential took the relaxation's first steps, and DFT finished it. No distortion of lower symmetry was looked for, except any that an order of spins or orbitals brings, so the crystal may be unstable against one.", "The hull is built from a list of measured and predicted phases of these elements, in the same method. Most of those were relaxed by a learned potential and then loosely by DFT, which in a few left the potential's cell as it was.", "The energies of the metals with a U, and of O₂, F₂ and Cl₂, each have a shift that is fitted to measured formation enthalpies.", "A label such as O1 counts that element's sites, in the structure's order.", "The formation energy is relative to hcp Mg, tetragonal In, V's fitted energy and O₂'s fitted energy.", "Our list of phases has no other structure of this formula, so none was compared.", "In our tests on oxides, the gap in r²SCAN with a U missed measured ones by 0.5 eV on average, and was about as often too wide as too narrow.", "r²SCAN+U can choose the wrong magnetic order, or give one to a crystal that really has none."], "caution": "Some of these results are doubtful; see the notes after them.", "structure": {"cell": {"a": 6.079, "c": 8.731}, "sites": [["Mg", "4a", 0, 0.2499, 0], ["In", "4c", 0.2484, 0.2484, 0.375], ["V", "4b", 0.5, 0.2506, 0], ["O", "8d", 0.0281, 0.2583, 0.7604], ["O", "8d", 0.2572, 0.4765, 0.987]], "relaxed_in": "r²SCAN+U (U = 1 eV on V)", "before_relaxation": {"source": "a calculated one from the Open Quantum Materials Database", "space_group": "P4_122", "cell": {"a": 6.113, "c": 8.675}, "sites": [["Mg", "4a", 0, 0.2473, 0], ["In", "4c", 0.2498, 0.2498, 0.375], ["V", "4b", 0.5, 0.2469, 0], ["O", "8d", 0.0261, 0.2553, 0.7607], ["O", "8d", 0.255, 0.4731, 0.9879]]}}, "values": {"formation_energy_eV_per_atom": -2.457, "energy_above_hull_meV_per_atom": 21, "band_gap_eV": 1.28, "gap_is_direct": false, "least_direct_gap_eV": 1.35, "density_g_per_cm3": 5.23, "volume_Å3_per_atom": 11.52, "magnetic_order": "antiferromagnetic", "kind_of_order_is_decided_in_this_method": true, "net_moment_μB_per_formula_unit": 0.0, "dimensions_of_bonding": 3, "is_polar": false, "nearest_neighbours_Å": {"V–O": 2.0, "In–O": 2.06, "Mg–O": 2.07}, "neighbours": {"Mg": "6 O (2 at 2.07, 2 at 2.09 and 2 at 2.10 Å) [MgO₆ octahedron, angles 82 to 99°]", "In": "4 O at 2.06 Å [InO₄ tetrahedron]", "V": "6 O (2 at 2.00, 2 at 2.02 and 2 at 2.07 Å) [VO₆ octahedron, angles 83 to 96°]", "O1": "1 V at 2.00 Å, 1 In at 2.06 Å and 2 Mg at 2.07 and 2.10 Å", "O2": "2 V at 2.02 and 2.07 Å, 1 In at 2.06 Å and 1 Mg at 2.09 Å"}, "shortest_distances_of_other_pairs_Å": {"Mg–V": 3.04, "V–V": 3.06, "Mg–Mg": 3.06, "Mg–In": 3.56, "In–V": 3.57, "In–In": 3.73}, "lowest_mixture_of_other_formulas": [{"formula": "MgV2O4", "space_group": "I4_1/a", "share_of_atoms": 0.5, "formation_energy_eV_per_atom": -2.7, "structure_is_from": "the Materials Project"}, {"formula": "In2O3", "space_group": "Ia-3", "share_of_atoms": 0.357, "formation_energy_eV_per_atom": -1.94, "structure_is_from": "the Materials Project"}, {"formula": "MgO", "space_group": "Fm-3m", "share_of_atoms": 0.143, "formation_energy_eV_per_atom": -3.047, "structure_is_from": "the Materials Project"}], "energy_above_that_mixture_meV_per_atom": 21}, "notes_on_the_results": {"notes": ["Through its 6 O, Mg shares edges with 2 Mg and 4 V, and corners with 6 In. Through its 4 O, In shares corners with 6 Mg and 6 V. Through its 6 O, V shares edges with 4 Mg and 2 V, and corners with 6 In.", "Occupations of the d shells' natural orbitals, out of 1 for each spin, with U = 1 eV on V: V, majority 0.99, 0.98, 0.27, 0.22, 0.13 and minority 0.23, 0.20, 0.10, 0.07 × 2.", "The electrons with a U may settle in several states, and this is the lowest that a search found in this cell.", "The band gap is indirect, from a point near k = (0.47, 0.22, 0) to Γ. The least direct gap lies at Γ. Here k is in the reciprocal axes of the conventional cell."]}, "run_times": {"relaxation_and_ground_state": ["The learned potential PET-OMat, first guess at the structure, which DFT may not use (28 atoms): 13 s on 4 vCPUs (AMD EPYC).", "r²SCAN+U single point, 6 runs (28 atoms): from 16 s (64 k-points, light settings) to 61 s (36 k-points, spin-polarised) on 4 vCPUs (AMD EPYC), summing to 3.2 min.", "r²SCAN+U single point, 9 runs (spin-polarised): from 17 s (56 atoms, 32 k-points, light settings) to 40 s (28 atoms, 256 k-points) on 16 vCPUs (AMD EPYC), summing to 3.8 min.", "r²SCAN+U search for the lowest filling of the orbitals, 2 runs (28 atoms, 8 k-points, spin-polarised, light settings): 23 s to 4.9 min each on 4 vCPUs (AMD EPYC).", "r²SCAN+U relaxation, 2 runs (28 atoms, spin-polarised): 29 s (64 k-points, 6 steps) and 30 s (36 k-points, 5 steps) on 16 vCPUs (AMD EPYC).", "r²SCAN+U single point with band energies, 3 runs (28 atoms, 108 k-points, spin-polarised): from 31 s (bands at 20 k-points) to 56 s (bands at 68 k-points) on 16 vCPUs (AMD EPYC), summing to 2.1 min.", "Together these used 2.4 vCPU-hours."]}}